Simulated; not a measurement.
{"formula": "Cs6InAs3", "space_group": "P2_1/m", "property": "spin–orbit splittings at the band edges", "method": {"name": "r²SCAN with spin–orbit coupling", "program": "dft", "known_error": "In our tests on 11 semiconductors with no atom heavier than tellurium, r²SCAN's split-off energies were typically 5% under the measured ones (in Carrier and Wei, arXiv:cond-mat/0403409), while its gaps are usually too narrow, and its spin splittings have had only one test against measurement (Sakano et al., arXiv:1205.3005)."}, "notes": ["The bands, and so the gap, were made self-consistent with spin–orbit coupling, with no atom moved.", "The crystal has an inversion, which with time reversal keeps every level twofold, so no band's spins are split.", "Coordinates of k are in the reciprocal axes of the conventional cell.", "The remaining notes are on the crystal's structure and ground state.", "The gap in r²SCAN+rVV10 is typically 20 to 30% too narrow, by our tests."], "values": {"r²SCAN_gap_without_the_coupling_eV": 1.2, "r²SCAN_gap_with_the_coupling_eV": 1.19, "valence_top_at": "zone-boundary point k = (0.5, 0, 0)", "conduction_bottom_at": "Γ", "valence_spin_splitting_meV": 0, "valence_spin_splitting_coefficient_α_eV_Å": 0, "conduction_spin_splitting_meV": 0, "conduction_spin_splitting_coefficient_α_eV_Å": 0}, "structure": {"cell": {"a": 10.403, "b": 6.306, "c": 12.141, "beta": 101.38}, "sites": [["Cs", "2e", 0.0389, 0.25, 0.0748], ["Cs", "2e", 0.055, 0.25, 0.4529], ["Cs", "2e", 0.3718, 0.25, 0.985], ["Cs", "2e", 0.3852, 0.25, 0.3261], ["Cs", "2e", 0.4055, 0.25, 0.6374], ["Cs", "2e", 0.7443, 0.25, 0.2163], ["In", "2e", 0.8285, 0.25, 0.7225], ["As", "2e", 0.0824, 0.25, 0.7712], ["As", "2e", 0.6872, 0.25, 0.8808], ["As", "2e", 0.71, 0.25, 0.5119]], "relaxed_in": "r²SCAN+rVV10", "starting_structure": "a measured one from the Crystallography Open Database"}, "ground_state": {"method": "r²SCAN+rVV10", "program": "dft", "energy_above_hull_meV_per_atom": 0, "magnetic_order": "none"}, "notes_on_the_results": {"notes": ["Without the coupling, neither edge is a threefold level that lies clear of the other bands, so no split-off energy is given."]}, "run_times": {"this_property": ["r²SCAN single point (20 atoms, 18 k-points): 20 s on 4 vCPUs (AMD EPYC).", "r²SCAN single point (20 atoms, 48 k-points): 17 s on 16 vCPUs (AMD EPYC).", "r²SCAN single point with band energies, 2 runs (20 atoms, 18 k-points): 17 s (bands at 21 k-points) and 28 s (bands at 61 k-points) on 16 vCPUs (AMD EPYC).", "r²SCAN+SOC single point with band energies (20 atoms, 18 k-points, with a search for the band edges over many further k-points): 54 s on 16 vCPUs (AMD EPYC).", "Together these used 32 vCPU-minutes."]}}